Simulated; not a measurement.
{"formula": "Mg2GeSe4", "space_group": "Pnma", "property": "the gap and the moments in a hybrid functional", "method": {"name": "a hybrid functional, starting from the crystal as relaxed in r²SCAN", "program": "dft", "settings": {"hybrid": "PBE0"}, "run_in": "PBE0", "as_run": ["The DFT code calculated the crystal as relaxed in r²SCAN, with no atom moved, in PBE0, which has 25% exact exchange at every range, with the rest of exchange and correlation from PBE."], "in_general": "Bands and any moments are made self-consistent in the hybrid from the ground state's magnetic order, with atoms held and without spin–orbit coupling. The less a crystal screens, the more exact exchange it needs. In our tests against 125 nonmagnetic solids' measured gaps, HSE06 was mostly nearer where PBE0 gave under 5 eV, which averaged 0.5 too wide. PBE0 was nearer above. Beyond 6.5 eV both fell short. The DFT code gives the levels and the moments, and our own scripts find the band edges among them."}, "notes": ["The DFT code calculated the crystal as relaxed in r²SCAN, with no atom moved, in PBE0, which has 25% exact exchange at every range, with the rest of exchange and correlation from PBE."], "values": {"band_gap_by_PBE0_in_eV": 3.11}, "structure": {"cell": {"a": 13.503, "b": 7.856, "c": 6.341}, "sites": [["Mg", "4a", 0, 0, 0], ["Mg", "4c", 0.2312, 0.25, 0.4968], ["Ge", "4c", 0.4116, 0.25, 0.9108], ["Se", "4c", 0.0709, 0.25, 0.748], ["Se", "4c", 0.4073, 0.25, 0.2787], ["Se", "8d", 0.168, 0.5157, 0.2458]], "relaxed_in": "r²SCAN", "starting_structure": "a calculated one from the Materials Project"}, "notes_on_the_results": {"notes": ["Band gap (PBE0): 3.11 eV, indirect, from Γ to a point near k = (0, 0, 0.33). The least direct gap is 3.25 eV, at a point near k = (0, 0, 0.3). r²SCAN's own gap is 1.87 eV, and its least direct gap is 2.02 eV. Here k is in the reciprocal axes of the conventional cell."]}, "run_times": {"this_calculation": ["PBE0 single point with band energies (28 atoms, 18 k-points, bands at 7 k-points): 63 s on 32 vCPUs (Intel Xeon)."]}}